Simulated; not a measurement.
{"formula": "C21H44LiN3Si2", "space_group": "P1", "property": "relaxed structure and formation energy", "method": {"name": "r²SCAN+rVV10", "program": "dft", "known_error": "On molecular and organic crystals with hydrogen in our tests, none with a Hubbard U, it put 14 formation energies 0.1 eV per atom below their measured enthalpies, and made volumes 5% too small, on average. Its competing phases and elements may have used any of our builds. Put on one zero, their energies agreed within 0.13 meV per atom in nine of ten, but about one magnetic run in fifty ended in another state."}, "notes": ["The hull is built from a list of measured and predicted phases of these elements, in the same method. Most of those were relaxed by a learned potential and then loosely by DFT, which in a few left the potential's cell as it was.", "The formation energy leaves out zero-point energy, which matters with so much hydrogen.", "The cohesive energy is relative to free atoms, and not to free molecules.", "An organic compound can lie far above the hull and still keep, since its bonds change only over high barriers.", "The groups are judged by their atoms' distances, and leave out bonds to metals.", "A label such as Si1 counts that element's sites, in the structure's order.", "Our list of phases has no other structure of this formula, so none was compared.", "In a crystal of molecules, the gap in r²SCAN+rVV10 was typically 35 to 45% narrower than by G₀W₀ in our tests."], "values": {"formation_energy_eV_per_atom": -0.198, "energy_above_hull_meV_per_atom": 118, "cohesive_energy_eV_per_atom": 4.29, "band_gap_eV": 3.87, "gap_is_direct": false, "least_direct_gap_eV": 3.89, "density_g_per_cm3": 1.12, "volume_Å3_per_atom": 8.4, "magnetic_order": "none", "covalent_groups_of_non_metals_per_formula_unit": {"C6H18NSi2": 1, "C15H26N2": 1}, "dimensions_of_bonding": 0, "is_polar": true, "nearest_neighbours_Å": {"C–H": 1.09, "C–N": 1.47, "Si–N": 1.68, "Li–N": 1.89}, "neighbours": {"Li": "3 N (1 at 1.89 and 2 at 2.04 Å) [LiN₃, with angles of 91, 126 and 138°]", "Si1 and Si2": "1 N at 1.68 Å and 3 C at 1.89 to 1.90 Å [SiNC₃ tetrahedron, angles 104 to 115°]", "C1, C4, C7, C8, C16 and C18": "3 H at 1.09 to 1.10 Å and 1 Si at 1.89 to 1.90 Å", "C2, C5, C9, C10, C13, C15 and C19": "2 H at 1.09 to 1.10 Å (106 to 107° apart) and 2 C at 1.52 to 1.53 Å (C–C–C 106 to 112°)", "C3, C6, C11 and C12": "2 H at 1.09 to 1.11 Å (107 to 108° apart), 1 N at 1.47 to 1.48 Å and 1 C at 1.52 to 1.53 Å (N–C–C 111 to 115°)", "C14 and C21": "1 H at 1.10 Å and 3 C at 1.52 to 1.54 Å", "C17 and C20": "1 H at 1.10 to 1.11 Å, 1 N at 1.48 to 1.49 Å and 2 C at 1.52 to 1.54 Å", "N1": "2 Si at 1.68 Å (126° apart) and 1 Li at 1.89 Å", "N2 and N3": "3 C at 1.47 to 1.49 Å and 1 Li at 2.04 Å", "H1, H2, H3, H4, H5, H6, H7, H8, H9, H10, H11, H12, H13, H14, H15, H16, H17, H18, H19, H20, H21, H22, H23, H24, H25, H26, H27, H28, H29, H30, H31, H32, H33, H34, H35, H36, H37, H38, H39, H40, H41, H42, H43 and H44": "1 C at 1.09 to 1.11 Å"}, "shortest_distances_of_other_pairs_Å": {"Li–Si": 2.92, "Si–Si": 3.0}, "lowest_mixture_of_other_formulas": [{"formula": "CH4", "space_group": "I-43m", "share_of_atoms": 0.775, "formation_energy_eV_per_atom": -0.258, "structure_is_from": "the Materials Project"}, {"formula": "C", "share_of_atoms": 0.141}, {"formula": "LiSi2N3", "space_group": "Cmc2_1", "share_of_atoms": 0.085, "formation_energy_eV_per_atom": -1.374, "structure_is_from": "the Materials Project"}], "energy_above_that_mixture_meV_per_atom": 118}, "structure": {"cell": {"a": 7.536, "b": 8.944, "c": 10.313, "alpha": 111.68, "beta": 106.43, "gamma": 97.82}, "sites": [["Li", "1a", -0.0009, 0.005, -0.0017], ["Si", "1a", 0.0099, 0.2351, 0.2902], ["Si", "1a", 0.1956, 0.9578, 0.2863], ["C", "1a", 0.0176, 0.787, 0.2864], ["C", "1a", 0.105, 0.3203, 0.8451], ["C", "1a", 0.1517, 0.8293, 0.7887], ["C", "1a", 0.2066, 0.4332, 0.425], ["C", "1a", 0.2563, 0.2974, 0.9652], ["C", "1a", 0.2898, 0.1256, 0.903], ["C", "1a", 0.3424, 0.8434, 0.1833], ["C", "1a", 0.363, 0.0802, 0.488], ["C", "1a", 0.4993, 0.6263, 0.8648], ["C", "1a", 0.598, 0.486, 0.8327], ["C", "1a", 0.6465, 0.7953, 0.9332], ["C", "1a", 0.6629, 0.8413, 0.716], ["C", "1a", 0.708, 0.5011, 0.7331], ["C", "1a", 0.7894, 0.8587, 0.6267], ["C", "1a", 0.8477, 0.6969, 0.5697], ["C", "1a", 0.8499, 0.2923, 0.1476], ["C", "1a", 0.8543, 0.6717, 0.806], ["C", "1a", 0.8629, 0.1954, 0.4011], ["C", "1a", 0.9245, 0.1745, 0.7704], ["C", "1a", 0.9705, 0.0075, 0.7118], ["C", "1a", 0.9711, 0.683, 0.708], ["N", "1a", 0.0924, 0.0739, 0.2073], ["N", "1a", 0.1099, 0.9924, 0.837], ["N", "1a", 0.7657, 0.8129, 0.8454], ["H", "1a", 0.0185, 0.5686, 0.6753], ["H", "1a", 0.0394, 0.0055, 0.6296], ["H", "1a", 0.0709, 0.4389, 0.894], ["H", "1a", 0.0909, 0.7201, 0.3451], ["H", "1a", 0.1502, 0.5388, 0.4728], ["H", "1a", 0.1626, 0.3267, 0.7601], ["H", "1a", 0.2098, 0.3114, 0.0596], ["H", "1a", 0.2325, 0.8192, 0.7128], ["H", "1a", 0.2453, 0.8232, 0.8882], ["H", "1a", 0.2495, 0.7409, 0.0755], ["H", "1a", 0.2985, 0.4687, 0.3699], ["H", "1a", 0.2973, 0.4132, 0.5172], ["H", "1a", 0.2893, 0.1504, 0.557], ["H", "1a", 0.3558, 0.1145, 0.8179], ["H", "1a", 0.3925, 0.3927, 0.0099], ["H", "1a", 0.3887, 0.1067, 0.9926], ["H", "1a", 0.3892, 0.6078, 0.7605], ["H", "1a", 0.4175, -0.0027, 0.5359], ["H", "1a", 0.4298, 0.7876, 0.2469], ["H", "1a", 0.4393, 0.926, 0.1617], ["H", "1a", 0.4266, 0.6255, 0.9425], ["H", "1a", 0.4864, 0.1697, 0.4982], ["H", "1a", 0.4939, 0.3636, 0.7791], ["H", "1a", 0.5321, 0.7392, 0.6384], ["H", "1a", 0.5765, 0.8967, 0.9504], ["H", "1a", 0.6064, 0.4821, 0.6253], ["H", "1a", 0.6158, 0.9542, 0.7591], ["H", "1a", 0.6976, 0.4955, 0.9382], ["H", "1a", 0.7027, 0.8784, 0.5324], ["H", "1a", 0.7208, 0.5901, 0.502], ["H", "1a", 0.7446, 0.8179, 0.0438], ["H", "1a", 0.7387, 0.184, 0.0543], ["H", "1a", 0.7416, 0.0839, 0.3324], ["H", "1a", 0.7838, 0.4047, 0.7093], ["H", "1a", 0.7757, 0.3797, 0.2007], ["H", "1a", 0.8054, 0.3005, 0.4482], ["H", "1a", 0.82, 0.1821, 0.6765], ["H", "1a", 0.8545, 0.1793, 0.8511], ["H", "1a", 0.9301, 0.7004, 0.4985], ["H", "1a", 0.9317, 0.3549, 0.101], ["H", "1a", 0.9193, 0.8374, 0.3402], ["H", "1a", 0.9533, 0.6847, 0.9135], ["H", "1a", 0.9295, 0.6941, 0.1726], ["H", "1a", 0.9512, 0.1751, 0.4942]], "relaxed_in": "r²SCAN+rVV10", "before_relaxation": {"source": "a measured one from the Crystallography Open Database", "space_group": "P1", "cell": {"a": 7.637, "b": 9.103, "c": 10.516, "alpha": 111.66, "beta": 106.12, "gamma": 97.91}, "sites": [["Li", "1a", 0, 0, 0], ["Si", "1a", 0.0112, 0.2316, 0.2903], ["Si", "1a", 0.1955, 0.9597, 0.2842], ["C", "1a", 0.0241, 0.7909, 0.2862], ["C", "1a", 0.1036, 0.3161, 0.8489], ["C", "1a", 0.147, 0.8291, 0.7872], ["C", "1a", 0.205, 0.4272, 0.4154], ["C", "1a", 0.2516, 0.2905, 0.9653], ["C", "1a", 0.2839, 0.1211, 0.9015], ["C", "1a", 0.3431, 0.853, 0.1834], ["C", "1a", 0.3611, 0.0816, 0.4816], ["C", "1a", 0.5038, 0.6238, 0.8623], ["C", "1a", 0.6004, 0.4862, 0.8287], ["C", "1a", 0.6502, 0.7904, 0.9332], ["C", "1a", 0.6659, 0.8422, 0.7218], ["C", "1a", 0.7098, 0.5033, 0.7311], ["C", "1a", 0.7905, 0.8625, 0.6343], ["C", "1a", 0.8464, 0.7024, 0.5745], ["C", "1a", 0.8478, 0.284, 0.152], ["C", "1a", 0.8543, 0.6717, 0.8042], ["C", "1a", 0.8751, 0.1985, 0.4065], ["C", "1a", 0.925, 0.1724, 0.7757], ["C", "1a", 0.9683, 0.0078, 0.7164], ["C", "1a", 0.9691, 0.6865, 0.7078], ["N", "1a", 0.0886, 0.0719, 0.2073], ["N", "1a", 0.1058, 0.992, 0.8394], ["N", "1a", 0.7691, 0.8114, 0.8471], ["H", "1a", 0.0079, 0.5855, 0.6802], ["H", "1a", 0.0269, 0.0135, 0.6482], ["H", "1a", 0.0718, 0.4201, 0.895], ["H", "1a", 0.0937, 0.7427, 0.3465], ["H", "1a", 0.1488, 0.5171, 0.4526], ["H", "1a", 0.1554, 0.3235, 0.7743], ["H", "1a", 0.2083, 0.3021, 0.0481], ["H", "1a", 0.2174, 0.8243, 0.7203], ["H", "1a", 0.229, 0.8174, 0.8722], ["H", "1a", 0.2599, 0.7642, 0.0888], ["H", "1a", 0.2803, 0.4532, 0.361], ["H", "1a", 0.2866, 0.413, 0.4978], ["H", "1a", 0.2909, 0.1374, 0.5409], ["H", "1a", 0.3371, 0.1127, 0.8241], ["H", "1a", 0.3723, 0.3756, 0.0033], ["H", "1a", 0.3766, 0.1057, 0.9793], ["H", "1a", 0.4088, 0.6118, 0.7707], ["H", "1a", 0.4136, 0.0071, 0.5192], ["H", "1a", 0.4215, 0.8073, 0.2417], ["H", "1a", 0.4248, 0.9319, 0.1672], ["H", "1a", 0.4375, 0.6173, 0.9294], ["H", "1a", 0.4642, 0.1632, 0.4868], ["H", "1a", 0.5046, 0.3785, 0.7782], ["H", "1a", 0.552, 0.7493, 0.6566], ["H", "1a", 0.5832, 0.8775, 0.9492], ["H", "1a", 0.62, 0.4892, 0.6364], ["H", "1a", 0.6238, 0.9428, 0.7584], ["H", "1a", 0.6882, 0.4925, 0.9209], ["H", "1a", 0.7159, 0.8845, 0.5592], ["H", "1a", 0.7325, 0.6079, 0.5175], ["H", "1a", 0.7344, 0.8063, 0.0304], ["H", "1a", 0.7462, 0.1856, 0.0799], ["H", "1a", 0.7704, 0.0985, 0.3474], ["H", "1a", 0.7762, 0.4161, 0.711], ["H", "1a", 0.7929, 0.3687, 0.2023], ["H", "1a", 0.8246, 0.2926, 0.4429], ["H", "1a", 0.8348, 0.1845, 0.6943], ["H", "1a", 0.8637, 0.1757, 0.8478], ["H", "1a", 0.9182, 0.7067, 0.5101], ["H", "1a", 0.9194, 0.325, 0.1022], ["H", "1a", 0.9326, 0.8364, 0.3272], ["H", "1a", 0.9429, 0.6825, 0.9002], ["H", "1a", 0.957, 0.7061, 0.186], ["H", "1a", 0.9596, 0.1873, 0.4895]]}}, "measured": ["Measured at 123 K: a = 7.637 Å, b = 9.103 Å, c = 10.516 Å, α = 111.66°, β = 106.12° and γ = 97.91° (Clark et al., Chemical communications (Cambridge, England), 2009; COD 7104911). The relaxed volume is 5.1% smaller. In the measured cell, the relaxed fractional coordinates put every atom but H within 0.10 Å of its measured place, and every H within 0.28 Å. A measured place of H is often rough, above all where it was found with X-rays, which hardly see H and put it too near the atom that it is bonded to."], "notes_on_the_results": {"notes": ["DFT reaches this structure both by itself and after a learned potential has taken the relaxation's first steps. No distortion of lower symmetry was looked for, except any that an order of spins or orbitals brings, so the crystal may be unstable against one.", "Its volume ends 5% smaller than in the measured structure from which it began. The calculation leaves out thermal and zero-point expansion.", "The strongest bonds, judged by their lengths, form separate LiSi₂C₂₁N₃H₄₄ groups, and the shortest contact between those is H–H at 1.96 Å. Between atoms other than H it is C–C at 3.46 Å.", "The formation energy is relative to bcc Li, diamond Si, graphite, N₂ molecules and H₂ molecules.", "No moments survive from a start with parallel spins.", "The band gap is indirect, from the zone-boundary point k = (0, 0, 0.5) to Γ. The least direct gap lies at Γ. Here k is in the reciprocal axes of the conventional cell."]}, "run_times": {"relaxation_and_ground_state": ["The learned potential PET-MAD, first guess at the structure, which DFT may not use (71 atoms): 91 s on 4 vCPUs (AMD EPYC).", "r²SCAN+rVV10 single point, 2 runs (71 atoms, 18 k-points, spin-polarised): 28 to 29 s each on 16 vCPUs (AMD EPYC).", "r²SCAN+rVV10 relaxation, 3 runs (71 atoms): from 21 s (12 k-points, 8 steps) to 40 s (80 k-points, 2 steps) on 16 vCPUs (AMD EPYC), summing to 99 s.", "r²SCAN+rVV10 single point with band energies, 2 runs (71 atoms, 3×3×3 k-mesh): 22 s (bands at 14 k-points) and 53 s (bands at 76 k-points) on 16 vCPUs (AMD EPYC).", "Together these used 68 vCPU-minutes."]}}